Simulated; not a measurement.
{"formula": "Zr3Cu4Ge2", "space_group": "P-62m", "property": "electron–phonon coupling and superconductivity", "method": {"name": "Harmonic phonons and their coupling to the electrons by linear response in r²SCAN, without spin–orbit coupling, and then the isotropic Eliashberg equations, with an assumed μ* of 0.13, the conventional value (arXiv:cond-mat/9604124), which we take at the phonons' root mean square energy", "program": "dft", "known_error": "In our tests on 39 superconductors it gave 0.3 to 5.5 times the measured transition temperature, and typically 1.3 times, on 20 its λ was typically 1.5 times the value inferred from experiment, and a few metals that hardly superconduct, or don't, got transitions of up to 12 K."}, "notes": ["The mesh of phonons stands for a supercell 12 Å wide. The electrons' smearing of 0.4 eV, with which the phonons were calculated, can hide a weak charge-density wave. For the sums over the Fermi surface, the phonons and their coupling were interpolated onto a much denser mesh.", "A transition temperature of zero means that none was found down to 0.1 K."], "caution": "Some of these results are doubtful; see the notes after them.", "structure": {"cell": {"a": 6.404, "c": 4.007}, "sites": [["Zr", "3f", 0.4081, 0, 0], ["Cu", "1a", 0, 0, 0], ["Cu", "3g", 0.7615, 0, 0.5], ["Ge", "2d", "1/3", "2/3", 0.5]], "relaxed_in": "r²SCAN", "starting_structure": "a calculated one from the Materials Project"}, "values": {"electron_phonon_coupling_lambda": 0.29, "lambda_by_the_element_that_moves": {"Zr": 0.1, "Cu": 0.13, "Ge": 0.06}, "three_lowest_branches_share_of_lambda_percent": 16, "most_strongly_coupled_share_of_the_zone_that_gives_half_of_lambda_percent": 20, "superconducting_temperature_K": 0.0, "superconducting_temperature_at_other_mu_star_K": {"0.10": 0, "0.16": 0}, "superconducting_temperature_anisotropic_K": 0.0, "sommerfeld_coefficient_with_phonon_enhancement_mJ_per_K2_per_mol_of_formula_units": 10, "states_of_both_spins_at_fermi_level_per_eV_per_atom": 0.37, "plasma_energy_eV": 2.1, "root_mean_square_fermi_speed_1e6_m_per_s": 0.27, "coupling_weighted_logarithmic_mean_phonon_energy_meV": 17, "coupling_weighted_root_mean_square_phonon_energy_meV": 20, "lambda_times_mean_square_phonon_energy_meV2": 110, "phonon_energy_below_which_half_of_lambda_lies_meV": 18, "highest_phonon_energy_meV": 33}, "ground_state": {"method": "r²SCAN", "program": "dft", "energy_above_hull_meV_per_atom": 0, "magnetic_order": "none"}, "notes_on_the_results": {"notes": ["With an eighth of the points on the mesh for the Fermi surface, λ comes out 5% lower. That is usually mostly the coarser mesh's own error, and no error bar. The full mesh's density of states is within 3% of the converged one. The phonons' own mesh wasn't refined. At q = (0, 0, 0.5) and q = (0.5, 0, 0.5) in the reciprocal axes of the cell that is given, where a distortion would double the primitive cell, the phonons are merely interpolated, so an instability there could be missed."]}, "run_times": {"this_property": ["r²SCAN single point, 2 runs (9 atoms): 4 s (96 k-points) and 16 s (768 k-points) on 4 vCPUs (AMD EPYC 9R45).", "r²SCAN relaxation (9 atoms, 324 k-points, 2 steps): 10 s on 4 vCPUs (Intel Xeon 6975P-C).", "r²SCAN DFPT electron–phonon coupling with its ground state, Boltzmann resistivity and Eliashberg equations (9 atoms, 324 k-points, 12-point q-mesh, 6,144-point fine k- and q-mesh): 72 min on 60 vCPUs (Intel Xeon).", "Together these used 72 vCPU-hours."]}}